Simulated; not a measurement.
{"formula": "RuAu2Zn5", "space_group": "I4/mmm", "property": "relaxed structure and formation energy", "method": {"name": "r²SCAN", "program": "dft", "known_error": "On alloys and other crystals with few anions or none in our tests, it missed measured formation enthalpies by 0.05 eV per atom and volumes by 1.5% on average. Its competing phases and elements may have used any of our builds. Put on one zero, their energies agreed within 0.13 meV per atom in nine of ten, but about one magnetic run in fifty ended in another state."}, "notes": ["A learned potential took the relaxation's first steps, and DFT finished it. No distortion of lower symmetry was looked for, except any that an order of spins or orbitals brings, so the crystal may be unstable against one.", "The values with spin–orbit coupling rest on a further run, with no atom moved. All the others leave it out.", "The hull is built from a list of measured and predicted phases of these elements, in the same method. Most of those were relaxed by a learned potential and then loosely by DFT, which in a few left the potential's cell as it was.", "In our tests the cohesive energies of 22 transition metals missed by 0.4 eV per atom on average, and a compound carries its elements' errors in proportion.", "The states at the Fermi level are averaged over about 0.1 eV.", "A label such as Zn1 counts that element's sites, in the structure's order.", "The formation energy is relative to hcp Ru, fcc Au and hcp Zn.", "Our list of phases has no other structure of this formula, so none was compared."], "values": {"formation_energy_eV_per_atom": -0.175, "energy_above_hull_meV_per_atom": 29, "cohesive_energy_eV_per_atom": 2.74, "band_gap_eV": 0.0, "states_at_fermi_level_per_eV_per_atom": 0.31, "unenhanced_sommerfeld_coefficient_mJ_per_K2_per_mol_of_atoms": 0.72, "density_g_per_cm3": 11.67, "volume_Å3_per_atom": 14.62, "magnetic_order": "none", "formation_energy_with_spin_orbit_eV_per_atom": -0.181, "band_gap_with_spin_orbit_eV": 0.0, "states_at_fermi_level_with_spin_orbit_per_eV_per_atom": 0.32, "dimensions_of_bonding": 3, "is_polar": false, "nearest_neighbours_Å": {"Ru–Zn": 2.64, "Zn–Zn": 2.64, "Au–Zn": 2.66}, "neighbours": {"Ru": "12 Zn (8 at 2.64 and 4 at 2.81 Å) [cuboctahedron]", "Au": "8 Zn (4 at 2.66 and 4 at 2.95 Å) and 4 Au at 2.84 Å [cuboctahedron]", "Zn1": "8 Zn at 2.64 Å and 4 Ru at 2.81 Å [cuboctahedron]", "Zn2": "2 Ru at 2.64 Å, 6 Zn (2 at 2.64 and 4 at 2.81 Å) and 4 Au (2 at 2.66 and 2 at 2.95 Å) [cuboctahedron]"}, "shortest_distances_of_other_pairs_Å": {"Ru–Au": 3.5, "Ru–Ru": 3.97}, "lowest_mixture_of_other_formulas": [{"formula": "RuZn3", "space_group": "I4/mmm", "share_of_atoms": 0.5, "formation_energy_eV_per_atom": -0.175, "structure_is_from": "the Materials Project"}, {"formula": "AuZn", "space_group": "P2_13", "share_of_atoms": 0.5, "formation_energy_eV_per_atom": -0.232, "structure_is_by_analogy": true}], "energy_above_that_mixture_meV_per_atom": 29}, "structure": {"cell": {"a": 3.973, "c": 14.826}, "sites": [["Ru", "2a", 0, 0, 0], ["Au", "4e", 0, 0, 0.236], ["Zn", "2b", 0, 0, 0.5], ["Zn", "8g", 0, 0.5, 0.1171]], "relaxed_in": "r²SCAN", "before_relaxation": {"source": "a calculated one from the Alexandria database", "space_group": "I4/mmm", "cell": {"a": 3.993, "c": 15.223}, "sites": [["Ru", "2a", 0, 0, 0], ["Au", "4e", 0, 0, 0.2376], ["Zn", "2b", 0, 0, 0.5], ["Zn", "8g", 0, 0.5, 0.1174]]}}, "notes_on_the_results": {"notes": ["The AuZn in the mixture lies 10 meV per atom below a measured form, which is in space group Pm-3m (COD 1510322).", "No lower state came from starting with parallel or opposed spins."]}, "run_times": {"relaxation_and_ground_state": ["The learned potential PET-MAD, first guess at the structure, which DFT may not use (8 atoms): 15 s on 4 vCPUs (AMD EPYC).", "r²SCAN single point, 9 runs: from 10 s (8 atoms, 400 k-points, light settings) to 39 s (16 atoms, 196 k-points, spin-polarised, light settings) on 4 vCPUs (AMD EPYC), summing to 2.4 min.", "r²SCAN single point, 2 runs (16 atoms, spin-polarised, light settings): 16 s (200 k-points) and 21 s (288 k-points) on 16 vCPUs (AMD EPYC).", "r²SCAN relaxation (8 atoms, 400 k-points, 6 steps): 24 s on 4 vCPUs (AMD EPYC).", "r²SCAN single point with band energies (8 atoms, 400 k-points, bands at 172 k-points): 23 s on 4 vCPUs (AMD EPYC).", "r²SCAN single point with density of states (8 atoms, 144 k-points, 1,152-point k-mesh for the density of states): 17 s on 4 vCPUs (AMD EPYC).", "r²SCAN+SOC single point with density of states (8 atoms, 144 k-points, 1,152-point k-mesh for the density of states): 16 s on 16 vCPUs (AMD EPYC).", "Together these used 29 vCPU-minutes."]}}